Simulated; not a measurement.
{"formula": "PtCOCl2", "space_group": "P4_2/m", "property": "orbital make-up of the electronic states", "method": {"name": "r²SCAN+rVV10, with Löwdin's projections of the states", "program": "our DFT code", "known_error": "In our tests on 61 crystals, our DFT code and VASP agreed within 0.05 eV on a centre and 1 point on a share nine times in ten, but another choice of orbitals often changes a share by 10 to 60% of itself, and typically moves a centre by 0.1 eV, or by 0.3 for an early metal's d and 0.7 for a metal's p."}, "notes": ["Our DFT code projects the states on free atoms' orbitals, made orthogonal by Löwdin's method, and our own script averages over energy, so counts and shares are approximate.", "A shell's centre is the mean energy of the middle 80% of its filled states, over all its element's atoms, and its marks are the means around their 10% and 90% points. Its count includes its share of the bonds, so a formally empty shell has one too.", "What a shell has below the lowest energy that is counted, as in the 2s bands of N, O and F, is left out, so its count can be short.", "Energies are from the valence-band top, and states are counted down to −12 eV. A shell may have gaps between its marks, so its centre is a mean and needn't be a level. Weight in a distant band can pull a mark far out, and the centre too.", "The shares of the highest filled and the lowest empty state are means over any states that are degenerate with them. Those within 0.3 eV can differ, since a flatter band nearby can outweigh that state.", "The rest of the states lies in shells that aren't named, such as most elements' outer s, or in no orbital, as between the atoms. Most metals' empty p shells aren't projected on, so their neighbours' counts and shares take in part of that weight.", "These states are calculated without spin–orbit coupling, which would split Pt 5d."], "caution": "The crystal's structure or ground state is in some doubt; see the notes after the results.", "structure": {"cell": {"a": 10.65, "c": 3.667}, "sites": [["Pt", "4j", 0.1151, 0.3815, 0], ["C", "4j", 0.1234, 0.2112, 0], ["O", "4j", 0.1304, 0.1044, 0], ["Cl", "4j", 0.1063, 0.6037, 0], ["Cl", "4j", 0.3278, 0.3893, 0]], "relaxed_in": "r²SCAN+rVV10", "starting_structure": "a calculated one from the Materials Cloud three-dimensional crystals database, as copied in the data set Massive Atomic Diversity"}, "values": {"filled_shells": {"Pt 5d": {"electrons_per_atom": 8.4, "centre_eV": -3.47, "lower_mark_eV": -7.3, "upper_mark_eV": -1.1}, "C 2p": {"electrons_per_atom": 2.1, "centre_eV": -7.57, "lower_mark_eV": -10.0, "upper_mark_eV": -5.4}, "O 2p": {"electrons_per_atom": 4.4, "centre_eV": -7.36, "lower_mark_eV": -9.6, "upper_mark_eV": -4.2}, "Cl 3p": {"electrons_per_atom": 5.3, "centre_eV": -2.98, "lower_mark_eV": -5.8, "upper_mark_eV": -0.6}}, "shares_within_0.3_eV_of_the_valence_band_top_percent": {"Cl 3p": 76, "Pt 5d": 23, "the rest": 1}, "shares_within_0.3_eV_of_the_conduction_band_bottom_percent": {"Pt 5d": 37, "Cl 3p": 32, "C 2p": 9, "O 2p": 4, "the rest": 19}, "shares_of_the_highest_filled_state_percent": {"Cl 3p": 78, "Pt 5d": 21, "the rest": 1}, "shares_of_the_lowest_empty_state_percent": {"Pt 5d": 34, "Cl 3p": 33, "C 2p": 8, "O 2p": 3, "the rest": 21}}, "ground_state": {"method": "r²SCAN+rVV10", "program": "our DFT code", "energy_above_hull_meV_per_atom": 88, "magnetic_order": "none"}, "notes_on_the_results": {"notes": ["The remaining notes are on the crystal's structure and ground state.", "In our tests on crystals of molecules, so narrow a gap in r²SCAN+rVV10 was typically 25 to 40% narrower than HSE06's."]}, "run_times": {"this_property": ["Our DFT code, r²SCAN+rVV10 single point with density of states (20 atoms, 63 k-points, 540-point k-mesh for the density of states): 18 s on 16 vCPUs (AMD EPYC)."]}}